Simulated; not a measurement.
{"formula": "Ag2Al2SeS3", "space_group": "C2", "property": "lattice thermal conductivity", "of": {"temperature_K": 300}, "method": {"name": "the phonons' Boltzmann equation with three-phonon, four-phonon and isotope scattering, and wave-like tunnelling between branches, on forces from r²SCAN", "program": "The DFT code, phono3py 4.13 and FourPhonon 1.3, with our own scripts for the force constants", "known_error": "In our test of r²SCAN near 300 K on 7 crystals with such strongly damped phonons, it was typically a factor of 1.4 from the measured value, and mostly too low."}, "notes": ["Se and S are ordered here on sites with like surroundings, over which a real sample may mix them at random. The conductivity is the ordered model's. Scattering by disorder is left out, so the disordered alloy's may be several times lower, above all where it mixes unlike masses.", "The conductivity is a mean over directions, for the perfect lattice as it is at 0 K, whether or not that survives to this temperature.", "The force constants were fitted to the forces in 178 randomly displaced supercells, with Born charges found by perturbation theory with r²SCAN.", "The strongest bonds set the cubic forces' share, which says little of a loosely held atom.", "The carriers' medians are weighted by the heat that each mode carries, and that of the free path needn't be the product of the other two. These medians follow whichever modes still carry the heat, so more scattering can raise them.", "Branches are counted from the lowest at each wavevector.", "The phonons' mesh has 1,430 wavevectors, and a listed mode's share of the heat is that of all its equivalent wavevectors together. The modes nearest Γ also stand for the longer waves that the mesh misses, so their shares, and those of the lowest frequencies, depend on the mesh. The four-phonon rates are sampled at random, so the lifetime and share of a mode that is scattered mostly that way can be far off.", "Tunnelling between branches is in the conductivity, and is left out of the shares of the heat and of the medians.", "The grains' walls are taken to scatter every phonon. The values by axis within one grain have the bulk crystal's tunnelling.", "Wavevectors q are in the reciprocal axes of the conventional cell.", "The remaining notes are on the crystal's structure and ground state.", "r²SCAN puts Cu's and Ag's filled d levels too high, so such a compound's gap is typically 0.6 to 1.1 eV too narrow, and can close."], "caution": "Some of these results are doubtful; see the notes after them.", "values": {"conductivity_W_per_m_K": 0.87, "conductivity_by_axis_W_per_m_K": {"a": 0.9, "b": 0.82, "c": 0.93}, "principal_conductivities_W_per_m_K": [0.82, 0.83, 0.95], "isotopically_pure_conductivity_W_per_m_K": 0.87, "conductivity_in_100_nm_grains_W_per_m_K": 0.73, "conductivity_by_axis_within_one_100_nm_grain_W_per_m_K": {"a": 0.78, "b": 0.69, "c": 0.76}, "frequency_below_which_heat_is_carried_in_100_nm_grains_cm-1": {"50%": 44, "90%": 301}, "percent_of_heat_by_the_lowest_three_branches_in_100_nm_grains": 50, "lattice_thermal_diffusivity_mm2_per_s": 0.52, "isochoric_heat_capacity_MJ_per_m3_K": 1.68, "heat_carriers": {"median_free_path_nm": 6.4, "median_speed_km_per_s": 1.6, "median_lifetime_ps": 4.7, "percent_of_heat_capacity_that_carries_half_the_heat": 1.4}, "frequency_below_which_heat_is_carried_cm-1": {"50%": 36, "90%": 223}, "percent_of_heat_by_frequency_cm-1": {"0 to 50": 65, "50 to 100": 12, "100 to 150": 8, "150 to 200": 3, "200 to 250": 2, "250 to 300": 1, "300 to 350": 1, "350 to 400": 2, "400 to 450": 4, "over 450": 2}, "percent_of_heat_by_branch": {"1": 26, "2": 21, "3": 11, "4": 6, "5": 6, "6": 4, "7 to 24": 25}, "modes_that_carry_the_most_heat": [{"branch": 1, "at": "q = (0, 0, 1/11)", "equivalent_wavevectors": 2, "frequency_cm-1": 11, "speed_km_per_s": 2.3, "lifetime_ps": 69, "percent_of_heat": 3.2}, {"branch": 1, "at": "q = (0, 1/13, 0)", "equivalent_wavevectors": 2, "frequency_cm-1": 4, "speed_km_per_s": 3.0, "lifetime_ps": 43, "percent_of_heat": 2.6}, {"branch": 1, "at": "q = (1/5, 1/13, 0)", "equivalent_wavevectors": 4, "frequency_cm-1": 12, "speed_km_per_s": 1.8, "lifetime_ps": 44, "percent_of_heat": 2.2}, {"branch": 2, "at": "q = (1/5, 0, −1/11)", "equivalent_wavevectors": 2, "frequency_cm-1": 17, "speed_km_per_s": 2.5, "lifetime_ps": 36, "percent_of_heat": 2.2}, {"branch": 3, "at": "q = (0, 1/13, 0)", "equivalent_wavevectors": 2, "frequency_cm-1": 20, "speed_km_per_s": 4.4, "lifetime_ps": 17, "percent_of_heat": 2.2}, {"branch": 2, "at": "q = (0, 1/13, 0)", "equivalent_wavevectors": 2, "frequency_cm-1": 13, "speed_km_per_s": 2.2, "lifetime_ps": 60, "percent_of_heat": 2.0}, {"branch": 1, "at": "q = (1/5, 0, −1/11)", "equivalent_wavevectors": 2, "frequency_cm-1": 11, "speed_km_per_s": 2.0, "lifetime_ps": 54, "percent_of_heat": 2.0}, {"branch": 1, "at": "q = (1/5, 1/13, −1/11)", "equivalent_wavevectors": 4, "frequency_cm-1": 13, "speed_km_per_s": 2.1, "lifetime_ps": 27, "percent_of_heat": 1.8}], "heat_capacity_weighted_anharmonic_linewidth_percent_of_frequency": 4.4, "cubic_forces_at_classical_thermal_displacements_percent_of_harmonic": 21, "four_phonon_percent_of_heat_carrying_phonons_scattering": 27, "tunnelling_percent_of_conductivity": 18}, "structure": {"cell": {"a": 11.923, "b": 5.751, "c": 5.847, "beta": 118.53}, "sites": [["Ag", "4c", 0.1339, 0, 0.871], ["Al", "4c", 0.127, 0.5177, 0.3822], ["Se", "2a", 0, 0.2957, 0], ["S", "2b", 0, 0.7198, 0.5], ["S", "4c", 0.2508, 0.267, 0.7026]], "relaxed_in": "r²SCAN", "starting_structure": "a calculated one from the Open Quantum Materials Database"}, "ground_state": {"method": "r²SCAN", "program": "dft", "energy_above_hull_meV_per_atom": 3, "magnetic_order": "none"}, "notes_on_the_results": {"notes": ["The direction of the lowest principal value lies along b.", "The conductivity would be 36% higher without four-phonon scattering, and 1% lower in the relaxation-time approximation.", "Our own correction for the longest sound waves, which phono3py's mesh samples poorly, gives 10% of the conductivity.", "Tunnelling isn't calculated again for the mean values without four-phonon scattering, with one isotope of each element and in grains, but is held at 0.15 W/(m K).", "By the fitted force constants, the lowest optical mode at Γ is 30 cm⁻¹, with 79% of its kinetic energy on Ag and 10% on S; and the lowest mode of the waves that double the cell, at q = (1, 0, 1/2), is 30 cm⁻¹, with 71% of its kinetic energy on Ag and 18% on Se. Under 40 cm⁻¹ the fit can be off by tens of cm⁻¹, and can hide a weak instability.", "At 300 K its phonons are strongly damped. Heat then also shifts their frequencies, which is left out, and can change the value by a third or more.", "A separate calculation of its harmonic spectrum, by frozen waves, found no imaginary mode at its own wavevectors."]}, "run_times": {"this_property": ["Drawing of randomly displaced supercells: 2 s on 4 vCPUs (AMD EPYC).", "r²SCAN single point, 64 runs: from 6 s (40 atoms, 9 k-points) to 16 s (40 atoms, 12 k-points) on 16 vCPUs (AMD EPYC), summing to 11 min.", "r²SCAN single point, 118 runs: from 11 s (24 atoms, 9 k-points) to 31 s (32 atoms, 12 k-points) on 4 vCPUs (AMD EPYC), summing to 42 min.", "r²SCAN DFPT permittivity and Born charges with their ground state (8 atoms, 96 k-points, further k-points of its own for the field's response): 19 s on 16 vCPUs (AMD EPYC).", "phono3py and FourPhonon, phonon Boltzmann transport with three-phonon scattering and randomly sampled four-phonon processes, after a fit of force constants to given forces (8 atoms, 1,430 three-phonon q-points): 5.1 min on 16 vCPUs (Intel Xeon).", "Together these used 7.3 vCPU-hours."]}}